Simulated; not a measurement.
{"formula": "Ni2CoGe", "space_group": "P4/mmm", "property": "magnetocrystalline anisotropy and orbital moments", "method": {"name": "r²SCAN with spin–orbit coupling, in the projected form, by second variation, summed by tetrahedra", "program": "dft", "known_error": "On 20 ferromagnetic metals in our tests, given their measured structures and orders, it had the measured easy direction for 16 and the anisotropy constant within a factor of two for 10, but another order can reverse its sign. r²SCAN has no unique form for spins that can tilt. On 60 random magnets with small cells, in the DFT code but with smearing, older PAW data and coarser k-meshes, the spin–orbit part in its multicollinear form, which we trust less, differed from the projected form's by a median of 21%, and had the other sign for 6. In the projected form, second variation came within 10% of self-consistent runs for 56 of the 58 of those that had both."}, "notes": ["The anisotropy is for 0 K, and includes the dipolar energy. We haven't tested the orbital moments against measurements.", "The remaining notes are on the crystal's structure and ground state.", "r²SCAN puts the magnetic metals Cr, Fe and Co too low in energy beside many of their compounds, so one that has been made can seem unstable, most of all where that element is among its competing phases.", "r²SCAN can give a metal moments that are too large, or that the real one lacks, and can choose the wrong order."], "caution": "The crystal's structure or ground state is in some doubt; see the notes after the results.", "values": {"anisotropy_constant_MJ_per_m3": 0.49, "anisotropy_energy_meV_per_magnetic_atom": 0.14, "easy_axis": "c", "hard_axis": "b", "direction_is_clear_of_the_k_point_error": true, "orbital_moments_μB": {"spins along c": {"Ni": 0.028, "Co": 0.062}, "spins along a": {"Ni": 0.023, "Co": 0.062}}}, "structure": {"cell": {"a": 3.558, "c": 3.561}, "sites": [["Ni", "2e", 0, 0.5, 0.5], ["Co", "1a", 0, 0, 0], ["Ge", "1c", 0.5, 0.5, 0]], "relaxed_in": "r²SCAN", "starting_structure": "a calculated one from the Alexandria database"}, "ground_state": {"method": "r²SCAN", "program": "dft", "energy_above_hull_meV_per_atom": 69, "magnetic_order": "antiferromagnetic"}, "notes_on_the_results": {"notes": ["In the calculated order, spins are opposed in 1/3 of the Co–Co pairs at 3.56 Å and in 2/3 at 5.03 Å. The real crystal's pattern can be another.", "Spin–orbit coupling is added to the collinear state by second variation. In r²SCAN the spin moments within atomic spheres are Ni ±0.41 and 0.00; Co ±1.63 μB. The magnetic atoms are taken to be those of Co.", "The easiest direction is c. Spins along a cost 0.138 meV per magnetic atom more, and along b, the hardest, 0.522. The barrier between the first two is K = 0.49 MJ/m³, to within about 0.02 from the k-points and how they are summed. The order has less symmetry than the crystal, and this is for the domain whose spins are reversed by the shortest step along b and kept by that along a.", "In meV per magnetic atom, the energy along a less that along c is made of +0.137 from spin–orbit coupling in second variation with smearing, +0.001 from removing the smearing and +0.000 from the dipolar fields between the atoms (without a sample's shape). Half the change in each element's spin–orbit energy is Ni +0.075, Co +0.042, Ge +0.028. That splits what two elements cause together equally between them, and would add up to the first part if second order were exact.", "Orbital moments are means over a site's atoms, projected on orthogonalised (Löwdin) atomic orbitals, in second variation, and positive where parallel to the atom's spin.", "The dipolar part is summed over the spin density of the run without spin–orbit coupling. It leaves out each atom's field on itself, taking an atom to be all the points that lie nearest to it.", "In its projected form, r²SCAN sees the spin density only along the direction that is being tested, so a tilt of the spins away from that direction has no exchange field.", "The finest k-mesh has 3,456 points. The directions' energies are summed on it by tetrahedra, which have no smearing but converge more slowly with the k-mesh. The density, the spin and orbital moments and the elements' shares have a Gaussian smearing of 0.1 eV. The PAW data and the cutoff, of 561 eV, are the defaults of the DFT code.", "The remaining notes are on the crystal's structure and ground state.", "In its magnetic order, a distortion strains the crystal by up to 2.7%, which is averaged out in the structure that is given."]}, "run_times": {"this_property": ["r²SCAN single point (8 atoms, 432 k-points, spin-polarised): 22 s on 4 vCPUs (Intel Xeon).", "NumPy and SciPy, dipolar sum over the spin density: 2 s on 4 vCPUs (Intel Xeon).", "r²SCAN single point with force-theorem magnetic anisotropy, continued from the converged state (8 atoms, 432 k-points, 3,456-point k-mesh for the non-self-consistent bands, spin-polarised): 3.1 min on 4 vCPUs (Intel Xeon).", "Together these used 14 vCPU-minutes."]}}